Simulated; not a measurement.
{"formula": "K3Cd2SbO6", "space_group": "C2/m", "property": "point defect", "of": {"defect": "N on O's site", "site": ["O", "4i", 0.2735, 0, 0.6895]}, "method": {"name": "HSE06 supercell at one k-point, with the atoms held where r²SCAN left them after a search in PBEsol, and corrected for its size", "program": "VASP 6.6.1, with our DFT code for the band gap and the permittivities, and pydefect 0.10.1 for the correction"}, "notes": ["VASP then ran HSE06 on three of the defect's structures and on the perfect cell, with the atoms held. Those are the states that were stable in r²SCAN or might become so, and the hybrid hasn't tested any other charge. The valence-band top is the perfect cell's highest level, moved by r²SCAN's step from its k-point to the true top, and the gap of 3.3 eV is HSE06's by our DFT code. These values leave out spin–orbit coupling, which hardly changes the ground state's gap.", "Each charge's spin was chosen at a k-point that splits degenerate levels, and in PBEsol unless another came close there, so a higher one may be the true one. Only the nearest neighbours are listed, so longer bonds may be left out.", "The remaining notes are on the crystal's structure and ground state.", "The gap of an oxide of Zn, Cd, In or tetravalent Sn in r²SCAN is often half the real one."], "caution": "Some of these results are doubtful; see the notes after them.", "values": {"host_band_gap_eV": 3.33, "stable_charges": [1, 0, -1], "transition_levels": [{"charges": "+1/0", "above_valence_band_eV": 1.02, "below_conduction_band_eV": 2.31}, {"charges": "0/-1", "above_valence_band_eV": 2.03, "below_conduction_band_eV": 1.3}]}, "structure": {"cell": {"a": 5.797, "b": 10.029, "c": 6.353, "beta": 107.64}, "sites": [["K", "2a", 0, 0, 0], ["K", "4g", 0, 0.324, 0], ["Cd", "4h", 0, 0.1659, 0.5], ["Sb", "2d", 0, 0.5, 0.5], ["O", "4i", 0.2735, 0, 0.6895], ["O", "8j", 0.2084, 0.3542, 0.6859]], "relaxed_in": "r²SCAN", "starting_structure": "a calculated one from the Alexandria database"}, "ground_state": {"method": "r²SCAN", "program": "our DFT code", "energy_above_hull_meV_per_atom": 0, "magnetic_order": "none"}, "notes_on_the_results": {"notes": ["Charges from +1 to −1 were calculated, in a supercell of 60 atoms whose images lie 9.8 Å apart. There, at one mean-value k-point, away from Γ, VASP relaxed ten defect structures with PBEsol, and then, with r²SCAN, the best at each charge that the defect held. A relaxation stops, often at its first step in the second functional, once it is predicted to gain under 4 meV more in the first or 8 meV in the second, and that gain is counted. One that runs out of steps may have up to 50 meV left. The size correction (after Kumagai and Oba) uses a static permittivity of 7.8 to 11.8 by axis. Of two sites it is on the one that is lowest at a charge of −1, by 0.02 eV in PBEsol. Its other charges were started only there, and on another site its levels may differ.", "As the Fermi level rises through the gap, the defect's charge goes from +1 to 0, then −1. (+1/0) lies 1.02 eV above the valence-band top and 2.31 eV below the conduction-band bottom. (0/−1) lies 2.03 eV above the valence-band top and 1.30 eV below the conduction-band bottom.", "Counting from the valence-band top, the study from r²SCAN's energies, in the same gap, has (+1/0) at 1.16 eV; (0/−1) at 2.10 eV.", "At a charge of −1, it has 1 Sb at 2.04 Å, 2 Cd at 2.25 Å and 3 K at 2.70 to 2.80 Å, where O had 1 Sb at 2.03 Å, 2 Cd at 2.36 Å and 3 K at 2.68 to 2.88 Å. At a charge of 0, with one unpaired electron and 71% of the atoms' spin on one N, it has 1 Sb at 2.10 Å, 2 Cd at 2.32 Å and 3 K at 2.76 to 2.90 Å, where O had 1 Sb at 2.03 Å, 2 Cd at 2.36 Å and 3 K at 2.68 to 2.88 Å. At a charge of +1, with two unpaired electrons and 66% of the atoms' spin on one N, it has 1 Sb at 2.15 Å, 2 Cd at 2.36 Å and 3 K at 2.84 to 2.97 Å, where O had 1 Sb at 2.03 Å, 2 Cd at 2.36 Å and 3 K at 2.68 to 2.88 Å.", "HSE06 often makes so wide a gap too narrow, by a few tenths of an eV or, in the widest, by over 2 eV, so levels may lie further from one edge or both than is given, and one just inside the true gap may be missed."], "on_the_method": {"known_error": "Only two deep acceptors' levels were checked, which were 0.06 and 0.13 eV deeper than measured."}}, "run_times": {"this_property": ["Our DFT code, r²SCAN single point (12 atoms, 60 k-points): 20 s on 4 vCPUs (Intel Xeon Platinum 8259CL).", "Our DFT code, HSE06 single point with band energies (12 atoms, 63 k-points, bands at 4 k-points): 2.4 min on 16 vCPUs (Intel Xeon).", "Our DFT code, r²SCAN single point with band energies (12 atoms, 5×5×5 k-mesh, bands at 4 k-points): 20 s on 4 vCPUs (Intel Xeon).", "Our DFT code, r²SCAN DFPT Γ-point phonons, permittivity and Born charges with their ground state (12 atoms, 100 k-points, further k-points of its own for the field's response): 39 s on 16 vCPUs (Intel Xeon).", "pydefect, finite-size charge corrections, 12 runs: 1 to 3 s each on 4 vCPUs (AMD EPYC), summing to 21 s.", "Its runs, timed or not, include those on the perfect crystal, and the semilocal search for the defect's structures."]}}